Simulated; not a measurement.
{"molecule": "Fe(C2Me2)(CO)4", "what": "How (2-butyne)tetracarbonyliron ionises, takes up an electron and breaks into ions, in the gas", "formula": "C8H6FeO4", "ligands": {"C2Me2": "2-butyne", "CO": "carbonyl"}, "about": "Each species is calculated as one molecule in vacuum, in its lowest form found. Molecules are chosen to fill series, and some have never been made.", "series": ["The ions of M(C2Me2)(CO)4, in the gas", "The ions of Fe(CO)4L (L neutral), in the gas", "Ions by the loss of C2Me2 from M(C2Me2)(CO)4, in the gas", "Ions by the loss of L from Fe(CO)4L (L neutral), in the gas", "Ions by the loss of CO from M(C2Me2)(CO)4, in the gas", "Ions by the loss of CO from Fe(CO)4L (L neutral), in the gas"], "method": {"program": "PySCF 2.15.1, with density fitting. Our own code converges most of its orbitals, by direct minimisation, moves the atoms, and does some of its sums in a faster order.", "structures": "Relaxed in ωB97X-D3(BJ) and def2-TZVP (def2-SVP on C and H past 12 atoms), with core potentials beyond Kr, and with diffuse s and p functions for an anion. Differences of its forces gave the harmonic vibrations. Hirshfeld's charges and spins rest on spherical, spin-restricted Hartree–Fock atoms in their ground configurations, with fractional fillings.", "search": "A neutral's shapes, conformers and spins were searched with the learned potential OrbMol-v2, and then with DFT. Each ion was relaxed in its likely spins, first in def2-SVP, from the neutral's structure, from forms that the potential proposed and, with up to 8 atoms, from stretched and bent ones. It's the lowest form that any start reached, even if its bonds changed. Other isomers weren't searched for, and may lie lower. For Fe(C2Me2)(CO)4⁻, a low form with other bonds that the search had passed over was then tried in ωB97M-V. Whatever its spin, such a further form is given only if, with the shared terms, it's over 0.05 eV below the first in ωB97M-V, and below it in another functional too.", "energies": "Differences of single points on those structures, with all electrons and scalar relativity (X2C), in x2c-TZVPPall with diffuse s, p and d functions (on H, x2c-TZVPall with a diffuse s). Each electronic state is the lowest found in ωB97X-D3(BJ), and the other methods start from it. Open shells are unrestricted, and so is a singlet where that was found to lower it. The main method is ωB97M-V, whose VV10 term is added after convergence, and B2GP-PLYP is a double hybrid. Each species has the spin that is lowest in ωB97M-V, unless all three other functionals put another lower. PBE0, and r²SCAN more so, tend to spread a hole or an extra electron too widely, which makes such ions too stable. An anion counts only if it holds its electron, in ωB97M-V and at its own structure, since the energy of one that doesn't depends on the basis.", "shared_terms": "Every method's value includes the same spin–orbit shift, from two-component X2C with Boettger's screening, in a split-valence basis, with 30% exact and 70% non-collinear Slater exchange, whose spin part is scaled where a transition metal's spin would otherwise change. In tests that scaling itself lowered a state by up to 0.14 eV (2% of an ionisation energy), and which states had it isn't recorded. The shift can also miss much of a degenerate level's lowering, which matters most in small radicals of heavy metals. Adiabatic values and thresholds are for 0 K, with the same unscaled zero-point energies. Vertical ones have none. An affinity is positive where the anion lies below the neutral.", "neutrals_whose_search_was_refined_in_PBE0-D3(BJ)_in_dft": ["Fe(C2Me2)(CO)4", "Fe(CO)4", "MeC≡CMe", "Fe(C2Me2)(CO)3", "CO"]}, "checks_against_measurements": ["On 24 measured vertical ionisation energies of transition metals' compounds (d⁰ and d¹⁰ halides and oxides, metallocenes and two carbonyls), ωB97M-V is off by a mean of 0.22 eV (2.3%), which passes the limit of 5% that was set beforehand, as do its trends. It had no case like this one, so this counts as unchecked.", "On 23 measured adiabatic ionisation energies of transition metals' compounds (small oxides, carbonyls, Cp compounds and three monofluorides), ωB97M-V is off by a mean of 0.22 eV (2.9%), which passes the limit of 5% that was set beforehand, as do its trends. It had no case like this one, so this counts as unchecked.", "On 36 measured adiabatic electron affinities of transition metals' compounds (mostly oxides and carbonyls, with only two halides), ωB97M-V is off by a mean of 0.20 eV (9.8%), which passes the limit of 12% that was set beforehand, as do its trends. It had no case like this one, so this counts as unchecked.", "On 14 measured vertical detachment energies (two thirds of them of metal halides' closed-shell anions), ωB97M-V is off by a mean of 0.13 eV (2.7%), but that is too few to judge. It gave no value for 1 more. Its mean signed error is -2.0%, and its largest is 0.22 eV. Its differences between related molecules are 17% off, and 5 of the 5 that are clearly not zero have the right sign. The other methods' mean errors are PBE0-D3(BJ) 11.1% on 14, r²SCAN-D4 15.0% on 14, B2GP-PLYP-D3(BJ) 5.4% on 14, CCSD(T) 1.2% on 14.", "On 16 measured thresholds of dissociative ionisation (of halomethanes, three hydrides and three carbonyls), ωB97M-V is off by a mean of 0.25 eV (2.1%), which passes the limit of 3% that was set beforehand, as do its trends. It had no case like this one, so this counts as unchecked.", "Vertical affinities and the other thresholds have no check of their own."], "check_of_the_search": "120 of these molecules, of up to 25 atoms, were drawn at random and calculated again from other starts, with twice the search. Of 63 main-group ones, 59 kept their ionisation energies and adiabatic affinity within 0.05 eV (about 0.5% of an ionisation energy), and in 1 a value changed by over 0.2 eV or only one search found the ion. Of 57 with a transition metal, 54 kept their ionisation energies and adiabatic affinity within 0.05 eV (about 0.5% of an ionisation energy), and in none a value changed by over 0.2 eV or only one search found the ion.", "check_in_a_second_code": "Psi4 1.11 repeated ωB97M-V's single points for 56 small molecules drawn at random, from its own first guess and with no search for the electronic state. Of 99 adiabatic ionisation energies and affinities, 88 agree within 0.02 eV (about 0.2% of an ionisation energy, or 1% of an affinity), and 9 differ by over 0.1 eV. In 8 of those Psi4's total energies are the higher, as they would be if it stopped in a higher state. The median difference is 0.3 meV. ", "doubts": ["Some of these results are doubtful; see the notes after them."], "ionisation": {"vertical_ionisation_energy": {"eV": {"ωB97M-V": 7.68, "PBE0-D3(BJ)": 7.84, "r²SCAN-D4": 8.01, "B2GP-PLYP-D3(BJ)": 9.01}, "agreement": "They agree on its sign, and span 1.33 eV (17% of ωB97M-V's).", "of_which_eV": {"spin–orbit": 0.0}}, "adiabatic_ionisation_energy": {"eV": {"ωB97M-V": 6.7, "PBE0-D3(BJ)": 6.99, "r²SCAN-D4": 7.4, "B2GP-PLYP-D3(BJ)": 8.44}, "agreement": "They agree on its sign, and span 1.74 eV (26% of ωB97M-V's).", "of_which_eV": {"zero-point": -0.02, "spin–orbit": 0.0}}, "the_ion's_relaxation_from_the_neutral's_structure_in_ωB97M-V_eV": -0.96, "the_orbital_that_is_emptied_in_ωB97M-V": {"percent_on": {"Fe 3d": 50, "C 2p": 33, "O 2p": 7, "C 2s": 5}, "rms_radius_Å": 1.7, "without_that_electron_it_is_a": "doublet"}}, "attachment": {"adiabatic_electron_affinity": {"the_ion_is": "loosely held pieces", "eV": {"ωB97M-V": 1.05, "PBE0-D3(BJ)": 1.27, "r²SCAN-D4": 1.45, "B2GP-PLYP-D3(BJ)": -0.3}, "agreement": "They disagree on its sign, and span 1.75 eV (167% of ωB97M-V's).", "of_which_eV": {"zero-point": 0.08, "spin–orbit": 0.0}}, "anion's_vertical_detachment_energy": {"the_ion_is": "loosely held pieces", "eV": {"ωB97M-V": 2.69, "PBE0-D3(BJ)": 2.88, "r²SCAN-D4": 3.16, "B2GP-PLYP-D3(BJ)": 2.49}, "agreement": "They agree on its sign, and span 0.67 eV (25% of ωB97M-V's).", "of_which_eV": {"spin–orbit": 0.0}}, "the_extra_electron's_orbital_in_the_relaxed_anion_in_ωB97M-V": {"percent_on": {"Fe 3d": 51, "C 2p": 26, "O 2p": 17}, "rms_radius_Å": 1.6, "without_that_electron_it_is_a": "triplet"}, "notes": ["At the neutral's structure, Fe(C2Me2)(CO)4⁻ isn't bound in these calculations, so no vertical affinity is given.", "Fe(C2Me2)(CO)4⁻ has 2 stretched or broken Fe–C bonds (4.39, 4.79 Å). Without the long bonds, its pieces are C4FeO4 (Hirshfeld charge -0.94) and C4H6 (Hirshfeld charge -0.06).", "A spectrum is unlikely to show the adiabatic value, since that form is so unlike the neutral, and a barrier may lie between them.", "In the search's def2-SVP, the lowest form with the neutral's bonds is a doublet 1.1 eV higher, which may not be a minimum."]}, "breaking": {"a_threshold_is": "The least energy that an electron has to bring, for two parts at rest in their lowest forms. An ion can appear later than that, since no barrier or rate of breaking is calculated, and attachment happens only at the molecule's resonances, which aren't calculated either. A negative threshold means that the step gives out energy. To break a bond into neutrals or an ion pair, an electron usually has to excite the molecule first, which can take several eV more than the energy given. Only the breaks that are listed were calculated, and another, such as one within a ligand or the loss of H2 or HX, may need less.", "breaks": [{"parts": [{"species": "Fe(CO)4", "name": "tetracarbonyliron", "spins": {"Fe(CO)4": "triplet", "Fe(CO)4⁺": "doublet", "Fe(CO)4⁻": "doublet"}, "in_ωB97M-V_eV": {"adiabatic ionisation energy": 6.96, "adiabatic electron affinity": 1.92}}, {"species": "MeC≡CMe", "name": "2-butyne", "spins": {"MeC≡CMe": "singlet", "MeC≡CMe⁺": "doublet"}, "in_ωB97M-V_eV": {"adiabatic ionisation energy": 9.22}, "notes": ["No form of MeC≡CMe⁻ was found that holds its electron and lies less than 1 eV above MeC≡CMe, in ωB97X-D3(BJ) and without zero-point energy."]}], "thresholds": [{"bond dissociation energy at 0 K": "Fe(C2Me2)(CO)4 → Fe(CO)4 + MeC≡CMe", "eV": {"ωB97M-V": 0.99, "PBE0-D3(BJ)": 1.04, "r²SCAN-D4": 1.27, "B2GP-PLYP-D3(BJ)": 2.46}, "agreement": "They agree on its sign, and span 1.47 eV (148% of ωB97M-V's).", "of_which_eV": {"zero-point": -0.11, "spin–orbit": 0.0}}, {"dissociative ionisation": "e⁻ + Fe(C2Me2)(CO)4 → Fe(CO)4⁺ + MeC≡CMe + 2 e⁻", "eV": {"ωB97M-V": 7.95, "PBE0-D3(BJ)": 8.33, "r²SCAN-D4": 9.02, "B2GP-PLYP-D3(BJ)": 10.02}, "agreement": "They agree on its sign, and span 2.07 eV (26% of ωB97M-V's).", "of_which_eV": {"zero-point": -0.08, "spin–orbit": 0.0}, "dissociation_energy_of_Fe(C2Me2)(CO)4⁺_into_these_in_ωB97M-V_eV": 1.25}, {"dissociative ionisation": "e⁻ + Fe(C2Me2)(CO)4 → Fe(CO)4 + MeC≡CMe⁺ + 2 e⁻", "eV": {"ωB97M-V": 10.21, "PBE0-D3(BJ)": 10.16, "r²SCAN-D4": 10.25, "B2GP-PLYP-D3(BJ)": 11.82}, "agreement": "They agree on its sign, and span 1.66 eV (16% of ωB97M-V's).", "of_which_eV": {"zero-point": -0.22, "spin–orbit": 0.0}, "dissociation_energy_of_Fe(C2Me2)(CO)4⁺_into_these_in_ωB97M-V_eV": 3.51}, {"dissociative attachment": "e⁻ + Fe(C2Me2)(CO)4 → Fe(CO)4⁻ + MeC≡CMe", "eV": {"ωB97M-V": -0.94, "PBE0-D3(BJ)": -1.14, "r²SCAN-D4": -1.31, "B2GP-PLYP-D3(BJ)": 0.39}, "agreement": "They disagree on its sign, and span 1.70 eV (181% of ωB97M-V's).", "of_which_eV": {"zero-point": -0.1, "spin–orbit": 0.0}, "dissociation_energy_of_Fe(C2Me2)(CO)4⁻_into_these_in_ωB97M-V_eV": 0.12}, {"ion pair": "e⁻ + Fe(C2Me2)(CO)4 → Fe(CO)4⁻ + MeC≡CMe⁺ + e⁻", "eV": {"ωB97M-V": 8.29, "PBE0-D3(BJ)": 7.97, "r²SCAN-D4": 7.67, "B2GP-PLYP-D3(BJ)": 9.74}, "agreement": "They agree on its sign, and span 2.07 eV (25% of ωB97M-V's).", "of_which_eV": {"zero-point": -0.21, "spin–orbit": 0.0}}]}, {"parts": [{"species": "Fe(C2Me2)(CO)3", "name": "(2-butyne)tricarbonyliron", "spins": {"Fe(C2Me2)(CO)3": "singlet", "Fe(C2Me2)(CO)3⁺": "quartet", "Fe(C2Me2)(CO)3⁻": "doublet"}, "in_ωB97M-V_eV": {"adiabatic ionisation energy": 6.65, "adiabatic electron affinity": 1.37}}, {"species": "CO", "name": "carbon monoxide", "spins": {"CO": "singlet", "CO⁺": "doublet"}, "in_ωB97M-V_eV": {"adiabatic ionisation energy": 14.21}, "notes": ["No form of CO⁻ was found that holds its electron and lies less than 1 eV above CO, in ωB97X-D3(BJ) and without zero-point energy."]}], "thresholds": [{"bond dissociation energy at 0 K": "Fe(C2Me2)(CO)4 → Fe(C2Me2)(CO)3 + CO", "eV": {"ωB97M-V": 0.62, "PBE0-D3(BJ)": 0.76, "r²SCAN-D4": 0.83, "B2GP-PLYP-D3(BJ)": 1.2}, "agreement": "They agree on its sign, and span 0.58 eV (94% of ωB97M-V's).", "of_which_eV": {"zero-point": -0.1, "spin–orbit": 0.0}}, {"dissociative ionisation": "e⁻ + Fe(C2Me2)(CO)4 → Fe(C2Me2)(CO)3⁺ + CO + 2 e⁻", "eV": {"ωB97M-V": 7.27, "PBE0-D3(BJ)": 7.85, "r²SCAN-D4": 8.84, "B2GP-PLYP-D3(BJ)": 9.71}, "agreement": "They agree on its sign, and span 2.44 eV (34% of ωB97M-V's).", "of_which_eV": {"zero-point": -0.21, "spin–orbit": 0.0}, "dissociation_energy_of_Fe(C2Me2)(CO)4⁺_into_these_in_ωB97M-V_eV": 0.57}, {"dissociative ionisation": "e⁻ + Fe(C2Me2)(CO)4 → Fe(C2Me2)(CO)3 + CO⁺ + 2 e⁻", "eV": {"ωB97M-V": 14.84, "PBE0-D3(BJ)": 14.74, "r²SCAN-D4": 14.67, "B2GP-PLYP-D3(BJ)": 15.22}, "agreement": "They agree on its sign, and span 0.55 eV (4% of ωB97M-V's).", "of_which_eV": {"zero-point": -0.09, "spin–orbit": 0.0}, "dissociation_energy_of_Fe(C2Me2)(CO)4⁺_into_these_in_ωB97M-V_eV": 8.14}, {"dissociative attachment": "e⁻ + Fe(C2Me2)(CO)4 → Fe(C2Me2)(CO)3⁻ + CO", "eV": {"ωB97M-V": -0.75, "PBE0-D3(BJ)": -0.81, "r²SCAN-D4": -0.83, "B2GP-PLYP-D3(BJ)": 0.96}, "agreement": "They disagree on its sign, and span 1.79 eV (239% of ωB97M-V's).", "of_which_eV": {"zero-point": -0.16, "spin–orbit": 0.0}, "dissociation_energy_of_Fe(C2Me2)(CO)4⁻_into_these_in_ωB97M-V_eV": 0.3}, {"ion pair": "e⁻ + Fe(C2Me2)(CO)4 → Fe(C2Me2)(CO)3⁻ + CO⁺ + e⁻", "eV": {"ωB97M-V": 13.47, "PBE0-D3(BJ)": 13.17, "r²SCAN-D4": 13.01, "B2GP-PLYP-D3(BJ)": 14.98}, "agreement": "They agree on its sign, and span 1.97 eV (15% of ωB97M-V's).", "of_which_eV": {"zero-point": -0.15, "spin–orbit": 0.0}}]}], "notes": ["In ωB97M-V the lowest dissociative ionisation here is e⁻ + Fe(C2Me2)(CO)4 → Fe(C2Me2)(CO)3⁺ + CO + 2 e⁻, at 7.27 eV. It's the lowest in the other methods too.", "In ωB97M-V the lowest dissociative attachment here is e⁻ + Fe(C2Me2)(CO)4 → Fe(CO)4⁻ + MeC≡CMe, at -0.94 eV. It's the lowest in the other methods too."]}, "structures": [{"species": "Fe(C2Me2)(CO)4", "spin": "singlet", "in_ωB97X-D3(BJ)": {"parts": [{"part": "Fe", "count": 1, "Hirshfeld_charge_e": -0.05}, {"part": "C2Me2", "count": 1, "distances_Å": {"Fe–C": [2.078, 2.078]}, "Hirshfeld_charge_e": 0.02}, {"part": "CO", "count": 2, "distances_Å": {"Fe–C": 1.796}, "Hirshfeld_charge_e": -0.03}, {"part": "CO", "count": 2, "distances_Å": {"Fe–C": 1.825}, "Hirshfeld_charge_e": 0.04}], "angles_degrees": {"C–Fe–C": [92, 112, 171], "C–Fe–C2Me2": [86, 124]}, "zero_point_energy_eV": 3.303, "atoms_Å": "Fe 0.000 0.000 0.000; C 1.292 -1.476 2.605; C 0.167 -0.822 1.902; C -1.008 -0.387 1.776; C -2.394 -0.106 2.212; H 0.997 -1.786 3.620; H 1.634 -2.364 2.052; H 2.152 -0.792 2.684; H -3.119 -0.597 1.544; H -2.600 0.975 2.180; H -2.565 -0.465 3.240; C 1.604 -0.200 -0.782; O 2.629 -0.335 -1.271; C -0.549 -1.660 -0.523; O -0.900 -2.711 -0.789; C 0.492 1.574 0.782; O 0.784 2.531 1.327; C -1.175 0.816 -1.085; O -1.932 1.333 -1.770"}}, {"species": "Fe(C2Me2)(CO)4⁺", "spin": "doublet", "⟨S²⟩_in_ωB97M-V": 0.76, "spins_relaxed": ["doublet", "quartet"], "starts_relaxed": {"by the learned potential": 44, "by DFT": 4}, "in_ωB97X-D3(BJ)": {"parts": [{"part": "Fe", "count": 1, "Hirshfeld_charge_e": 0.06, "Hirshfeld_spin": 0.88}, {"part": "C2Me2", "count": 1, "distances_Å": {"Fe–C": [2.253, 2.362]}, "Hirshfeld_charge_e": 0.34, "Hirshfeld_spin": 0.05}, {"part": "CO", "count": 1, "distances_Å": {"Fe–C": 1.911}, "Hirshfeld_charge_e": 0.12, "Hirshfeld_spin": 0.01}, {"part": "CO", "count": 1, "distances_Å": {"Fe–C": 1.868}, "Hirshfeld_charge_e": 0.14, "Hirshfeld_spin": 0.03}, {"part": "CO", "count": 2, "distances_Å": {"Fe–C": 1.888}, "Hirshfeld_charge_e": 0.16, "Hirshfeld_spin": 0.02}], "angles_degrees": {"C–Fe–C": [91, 93, 99, 172], "C–Fe–C2Me2": [87, 104, 157]}, "zero_point_energy_eV": 3.282, "atoms_Å": "Fe 0.000 0.000 0.000; C -2.504 -0.936 1.596; C -1.360 -0.028 1.796; C -0.505 0.770 2.175; C 0.375 1.735 2.849; H -2.171 -1.972 1.430; H -3.122 -0.623 0.742; H -3.132 -0.918 2.501; H -0.044 1.952 3.843; H 0.439 2.679 2.288; H 1.388 1.329 2.983; C 1.561 1.103 -0.008; O 2.482 1.756 -0.007; C 0.174 -0.762 -1.696; O 0.295 -1.214 -2.723; C 0.900 -1.457 0.793; O 1.435 -2.309 1.302; C -1.107 1.369 -0.681; O -1.768 2.203 -1.052"}}, {"species": "Fe(C2Me2)(CO)4⁻", "spin": "doublet", "⟨S²⟩_in_ωB97M-V": 0.78, "starts_relaxed": {"by the learned potential": 23, "by DFT": 4}, "in_ωB97X-D3(BJ)": {"parts": [{"part": "Fe", "count": 1, "Hirshfeld_charge_e": -0.15, "Hirshfeld_spin": 0.82}, {"part": "C2Me2", "count": 1, "distances_Å": {"Fe–C": [4.387, 4.785]}, "Hirshfeld_charge_e": -0.06, "Hirshfeld_spin": 0.0}, {"part": "CO", "count": 2, "distances_Å": {"Fe–C": 1.78}, "Hirshfeld_charge_e": -0.21, "Hirshfeld_spin": 0.06}, {"part": "CO", "count": 1, "distances_Å": {"Fe–C": 1.771}, "Hirshfeld_charge_e": -0.17, "Hirshfeld_spin": -0.01}, {"part": "CO", "count": 1, "distances_Å": {"Fe–C": 1.784}, "Hirshfeld_charge_e": -0.18, "Hirshfeld_spin": 0.06}], "angles_degrees": {"C–Fe–C": [99, 117, 118], "C–Fe–C2Me2": [55, 66, 79, 160]}, "zero_point_energy_eV": 3.221, "atoms_Å": "Fe 0.000 0.000 0.000; C -4.993 -2.107 1.101; C -4.541 -0.729 1.322; C -4.111 0.391 1.481; C -3.548 1.735 1.656; H -5.352 -2.566 2.037; H -4.158 -2.713 0.716; H -5.814 -2.145 0.367; H -4.243 2.390 2.206; H -2.599 1.685 2.209; H -3.335 2.191 0.677; C 0.099 0.971 1.488; O 0.110 1.644 2.438; C 1.400 0.016 -1.109; O 2.284 0.060 -1.862; C -1.096 1.039 -0.925; O -1.817 1.726 -1.525; C -1.006 -1.473 0.052; O -1.691 -2.412 0.060"}}], "notes_on_the_results": {"doubts": ["ωB97M-V lies 0.58 eV outside the other functionals' range for e⁻ + Fe(C2Me2)(CO)4 → Fe(C2Me2)(CO)3⁺ + CO + 2 e⁻ (and over 0.3 eV for 1 more threshold), so the main value is unsure. In smaller compounds of transition metals where it did so, CCSD(T) usually lay towards the others.", "The double hybrid lies 1.71 eV outside the other functionals' range for e⁻ + Fe(C2Me2)(CO)4 → Fe(C2Me2)(CO)3⁻ + CO (and over 0.6 eV for the vertical ionisation energy, the adiabatic ionisation energy, the adiabatic electron affinity and 7 more thresholds). Either side may be wrong, as where one determinant describes a species badly.", "In the reference determinant of B2GP-PLYP-D3(BJ), Fe(C2Me2)(CO)4⁻ is a mixture of spins (⟨S²⟩ is 1.76, against 0.75 for a pure doublet), which makes B2GP-PLYP-D3(BJ) less sure.", "The methods disagree on the spin of Fe(CO)4: the singlet is lower in B2GP-PLYP-D3(BJ), by up to 1.11 eV. The relaxed Fe(CO)4 is taken as the triplet in every method.", "In the reference determinant of B2GP-PLYP-D3(BJ), Fe(CO)4 is a mixture of spins (⟨S²⟩ is 2.44, against 2.00 for a pure triplet), which makes B2GP-PLYP-D3(BJ) less sure.", "The methods disagree on the spin of Fe(CO)4⁺: the quartet is lower in ωB97M-V, by up to 0.05 eV. The relaxed Fe(CO)4⁺ is taken as the doublet in every method.", "In the reference determinant of B2GP-PLYP-D3(BJ), Fe(CO)4⁻ is a mixture of spins (⟨S²⟩ is 1.73, against 0.75 for a pure doublet), which makes B2GP-PLYP-D3(BJ) less sure.", "The methods disagree on the spin of Fe(C2Me2)(CO)3⁺: the doublet is lower in r²SCAN-D4 and B2GP-PLYP-D3(BJ), by up to 0.16 eV. The relaxed Fe(C2Me2)(CO)3⁺ is taken as the quartet in every method.", "In the reference determinant of B2GP-PLYP-D3(BJ), Fe(C2Me2)(CO)3⁻ is a mixture of spins (⟨S²⟩ is 1.82, against 0.75 for a pure doublet), which makes B2GP-PLYP-D3(BJ) less sure.", "In r²SCAN-D4, Fe(C2Me2)(CO)4⁺ at the neutral's structure slid away from the electronic state that it started in.", "In the reference determinant of B2GP-PLYP-D3(BJ), Fe(C2Me2)(CO)4 at the anion's structure is a mixture of spins (⟨S²⟩ is 2.32, against 2.00 for a pure triplet), which makes B2GP-PLYP-D3(BJ) less sure."]}, "run_times": ["ωB97X-D3(BJ) relaxations of a neutral species, with its vibrations, and its single points in four functionals and with spin–orbit coupling, and its ions at that structure, its Hartree–Fock orbitals and its dipole in small fields, in PySCF (19 atoms): 1,478 s on 16 vCPUs (AMD EPYC).", "search over the ions' shapes, conformers and spins, with the learned potential OrbMol-v2, 4 runs (9 to 19 atoms): 36 to 203 s each on 4 vCPUs (AMD EPYC).", "ωB97X-D3(BJ) relaxations of a cation, with its vibrations, and its single points in four functionals and with spin–orbit coupling, in PySCF (19 atoms): 3,557 s on 16 vCPUs (AMD EPYC).", "ωB97X-D3(BJ) relaxations of an anion, with its vibrations, and its single points in four functionals and with spin–orbit coupling, in PySCF (19 atoms): 4,319 s on 16 vCPUs (AMD EPYC).", "ωB97X-D3(BJ) relaxations of an anion, with a single point in ωB97M-V, in PySCF (19 atoms): 633 s on 8 vCPUs (Intel Xeon).", "ωB97X-D3(BJ) relaxations of a neutral species, with its vibrations, and its single points in four functionals and with spin–orbit coupling, and its ions at that structure, its Hartree–Fock orbitals and its dipole in small fields, in PySCF, 2 runs (9 to 17 atoms): 1,442 to 2,067 s each on 8 vCPUs (AMD EPYC).", "ωB97X-D3(BJ) relaxations of a cation, with its vibrations, and its single points in four functionals and with spin–orbit coupling, in PySCF, 2 runs (9 to 17 atoms): 1,771 to 3,313 s each on 8 vCPUs (AMD EPYC).", "ωB97X-D3(BJ) relaxations of an anion, with its vibrations, and its single points in four functionals and with spin–orbit coupling, in PySCF, 2 runs (9 to 17 atoms): 1,476 to 2,452 s each on 8 vCPUs (AMD EPYC).", "ωB97X-D3(BJ) relaxations of a neutral species, with its vibrations, and its single points in four functionals and with spin–orbit coupling, and its ions at that structure, its Hartree–Fock orbitals and its dipole in small fields, in PySCF, 2 runs (2 to 10 atoms): 21 to 196 s each on 4 vCPUs (AMD EPYC).", "ωB97X-D3(BJ) relaxations of a cation, with its vibrations, and its single points in four functionals and with spin–orbit coupling, in PySCF, 2 runs (2 to 10 atoms): 26 to 349 s each on 4 vCPUs (AMD EPYC).", "ωB97X-D3(BJ) relaxations of an anion, in PySCF, 2 runs (2 to 10 atoms): 14 to 78 s each on 4 vCPUs (AMD EPYC)."]}